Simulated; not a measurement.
{"material": "amorphous SiO₂/largely crystalline HfO₂ with an oxide layer of Nd, at 3.6×10¹⁴ cations/cm²", "family": "thinner and thicker dipole layers between amorphous silica and largely crystalline hafnia", "design": {"dopant": "Nd", "codopant": null, "share": 50, "cations": 4}, "added_cations_1e14_per_cm2": {"Nd": 3.63}, "method": "Learned potentials made this structure. NEP89 quenched the two films, and PET-MAD relaxed them, and then, with every mass set to 25 u, melted the middle of the stack at 5000 K, held it at 3200 K for 4.5 ps, cooled it to 1400 K in 9 ps and then to 100 K, and relaxed it. r²SCAN in our DFT code at 500 eV (PAW, Γ point, dipole correction) then relaxed it for up to 12 steps, towards 0.12 eV/Å. Atoms tagged 0 stayed where the potentials put them, and those tagged 2 moved as one body. The undoped stacks' and crystalline oxides' values were calculated beforehand in our DFT code, with the same PAW files. A threshold shift is the vacuum step of a blank, which is the same stack with a layer of HfO₂, less this stack's. The learned potential is poor for open 4f shells, so it melted La in place of Nd, and only the DFT relaxation tells the two apart. There Nd is trivalent, with its 4f electrons held in the core, so their levels are left out of the gap. The blank's layer has as many cations as this one. What HSE06 adds to the blank is taken from a blank with eight. No cell was tested for whether bonds still join the silica to the hafnia.", "check_against_measurements": "At this dose the method failed its check. With La, Al and Y, mean shifts from the blank were 0.165 V off, where predicting no shift gives 0.166, though the three came out in the measured order. From the stack with no layer, which wasn't the check's zero, they were 0.05 V off. The measured values were interpolated or scaled from other doses, and the other elements and quantities are unchecked at this one. No measured shift was compared for Nd.", "limits": "There is no silicon channel, gate metal or fixed charge, and the layer was put at the interface by hand. The potentials have no explicit long-range electrostatics. PET-MAD's energies favour large dipoles more than r²SCAN's do, so it probably exaggerates differences between layers. The slab's free faces can set its gap. The melt's height is fixed by an assumed volume for each oxide, which the added thickness mostly repeats.", "note": "This is one small glass. Its step scatters from glass to glass by 0.6 to 1.2 V, depending on the layer, so only the mean of many is a prediction. A state's shares are as our DFT code divides it among the atoms, and another division would give other shares.", "caution": "Some of these results are doubtful; see the notes after them.", "zero_of_the_shifts": "The blank only adds HfO₂ to HfO₂, which should shift nothing, yet its vacuum step lies 0.21 ± 0.05 V from that of the stack with no layer, for an unknown cause. So the zero of these shifts is unsure by about that much, and those from the blank were mostly more negative than the measured ones.", "threshold_shift_of_all_cells_V": {"mean": -0.3, "standard_error": 0.073, "cells": 127, "mean_from_the_stack_with_no_layer": -0.086}, "r2SCAN": {"vacuum_step_hafnia_less_silica_eV": -2.531, "slab_gap_eV": 2.81, "highest_filled_state_shares": {"O": 0.95, "Si": 0.01, "Hf": 0.02, "Nd": 0.02}, "lowest_empty_state_shares": {"O": 0.39, "Si": 0.0, "Hf": 0.61, "Nd": 0.0}, "threshold_shift_V": 0.689, "largest_force_left_eV_per_angstrom": 0.114, "dopants": {"Nd": {"effective_coordination_number": 5.45, "oxygen_bond_angstrom": 2.387, "share_of_its_oxygens_on_Si": 0.38, "share_of_its_oxygens_on_Hf": 0.67}}, "Si_O_Si_bridges": 46, "oxygens_on_one_Si": 5, "O_O_bonds": 0}, "structure_from_the_learned_potentials": {"cell_angstrom": [10.5, 10.5, 28.0], "elements": "O Si O Si O O O Si Si Si Si O O O O O O O Si O O O O O O O O Si Si O O O Si Si Si Si O O O O O Si O Si Si O O Si O O O Si Si Si O O Si O O O O O O O O O O Si Si O O Si O O O Hf Hf O O O O Hf Hf O O Hf O O O Hf Hf O Hf O O O O O O Hf Hf Hf O Hf Hf O O O O O O O O O Hf Hf Hf O O O O Hf Hf O O O Hf O O Hf O Hf Hf O Hf O O O O Hf O O O O Nd O Nd O O Nd O Nd O O", "tags": "0001110010001000011100110010001011000011000011100001111111001111101111101221112211222212211111211122221112111111111222212222221111212121221222221111111111", "positions_angstrom": [[5.39, 8.342, 5.897], [2.246, 3.444, 5.98], [2.34, 6.485, 7.964], [2.474, 8.87, 11.523], [9.152, 5.187, 10.758], [5.628, 9.566, 13.026], [1.194, 2.421, 5.263], [0.856, 8.887, 6.479], [7.829, 4.441, 10.186], [4.861, 2.137, 6.595], [2.404, 6.354, 6.335], [0.125, 1.775, 7.588], [9.572, 9.388, 10.507], [1.341, 10.381, 6.041], [5.27, 7.155, 8.212], [6.27, 3.005, 6.607], [5.158, 4.375, 8.455], [3.372, 3.762, 10.204], [1.643, 1.182, 11.206], [5.35, 6.635, 12.862], [3.773, 2.955, 5.688], [7.704, 4.504, 8.491], [6.494, 0.559, 15.088], [3.274, 4.451, 12.952], [3.962, 6.274, 5.967], [1.108, 8.76, 8.076], [2.481, 8.03, 10.146], [6.443, 4.4, 7.46], [5.823, 9.786, 6.51], [7.312, 9.922, 5.921], [7.372, 0.328, 10.308], [1.628, 7.661, 5.74], [6.93, 6.274, 12.378], [6.851, 1.703, 10.988], [0.986, 2.712, 8.568], [5.941, 8.342, 9.068], [6.418, 5.698, 6.468], [5.719, 9.681, 8.139], [0.992, 8.727, 12.193], [3.6, 8.228, 12.475], [4.353, 1.982, 8.146], [0.433, 1.247, 6.084], [5.031, 0.62, 6.037], [8.786, 10.09, 6.474], [10.163, 9.675, 12.005], [5.159, 8.496, 10.479], [2.697, 10.464, 11.247], [1.553, 7.498, 8.978], [9.752, 8.802, 6.211], [9.444, 0.815, 5.622], [1.853, 4.984, 5.645], [2.584, 3.956, 11.611], [0.147, 5.176, 10.207], [5.425, 8.227, 12.11], [0.244, 0.738, 11.872], [2.092, 2.458, 12.107], [5.667, 0.544, 13.639], [5.463, 2.298, 10.399], [0.121, 3.906, 9.215], [8.699, 10.322, 8.089], [7.547, 8.315, 9.25], [6.718, 5.214, 11.1], [7.088, 7.809, 11.892], [0.328, 6.625, 9.54], [1.555, 1.726, 9.698], [2.088, 3.343, 7.579], [1.297, 4.926, 11.322], [8.315, 9.726, 9.554], [4.566, 3.108, 9.315], [7.918, 2.877, 10.642], [6.67, 1.427, 12.604], [5.295, 6.881, 6.61], [4.519, 7.445, 15.663], [7.807, 0.529, 22.733], [7.479, 9.279, 20.92], [2.673, 5.822, 18.792], [6.078, 0.523, 17.075], [1.568, 7.587, 19.153], [10.248, 0.534, 22.682], [4.95, 9.286, 20.724], [1.943, 2.403, 17.164], [0.314, 3.985, 17.288], [1.116, 4.029, 21.208], [2.556, 4.028, 22.735], [4.997, 7.534, 22.682], [8.952, 5.779, 22.308], [6.747, 3.99, 19.092], [7.807, 4.029, 22.737], [2.229, 2.279, 20.921], [8.183, 2.49, 18.73], [9.588, 5.077, 14.476], [9.234, 5.35, 16.513], [5.462, 3.888, 17.151], [7.969, 5.841, 13.518], [2.557, 0.528, 22.735], [4.636, 1.9, 17.669], [0.532, 6.52, 14.54], [2.034, 0.553, 19.072], [7.479, 2.28, 20.921], [3.701, 5.778, 22.31], [3.702, 9.278, 22.308], [6.366, 4.031, 21.21], [9.218, 7.345, 18.379], [7.992, 5.76, 18.448], [8.263, 9.087, 18.724], [2.229, 9.279, 20.92], [1.541, 3.974, 19.149], [3.993, 7.312, 18.482], [4.648, 9.682, 17.706], [9.822, 2.08, 17.574], [7.089, 9.138, 17.076], [4.005, 4.275, 18.518], [6.433, 5.77, 17.136], [1.555, 5.705, 17.198], [3.04, 2.443, 18.81], [1.115, 0.529, 21.209], [8.953, 2.28, 22.31], [10.248, 4.035, 22.679], [10.202, 2.286, 20.724], [6.794, 7.523, 19.118], [7.807, 7.529, 22.734], [1.116, 7.529, 21.207], [8.952, 9.279, 22.309], [2.556, 7.528, 22.733], [10.2, 9.288, 20.723], [10.2, 5.788, 20.723], [5.533, 7.725, 17.234], [7.074, 2.449, 17.026], [7.215, 0.549, 18.953], [2.918, 9.135, 18.692], [2.229, 5.778, 20.92], [0.74, 0.602, 17.126], [6.366, 7.529, 21.209], [0.684, 0.844, 15.236], [6.366, 0.529, 21.208], [1.876, 9.325, 17.052], [7.479, 5.778, 20.922], [10.248, 7.534, 22.679], [9.188, 3.326, 13.671], [3.702, 2.278, 22.31], [4.951, 2.285, 20.726], [4.997, 4.033, 22.681], [4.997, 0.531, 22.681], [4.95, 5.788, 20.725], [0.223, 7.606, 16.532], [0.623, 3.852, 15.358], [8.998, 1.292, 14.274], [9.256, 4.216, 18.773], [4.255, 1.211, 13.938], [2.652, 2.607, 14.679], [4.281, 4.128, 15.658], [3.262, 6.407, 14.186], [9.72, 9.841, 17.596], [9.201, 9.745, 13.251]]}, "structure_after_r2SCAN": {"cell_angstrom": [10.5, 10.5, 28.0], "elements": "O Si O Si O O O Si Si Si Si O O O O O O O Si O O O O O O O O Si Si O O O Si Si Si Si O O O O O Si O Si Si O O Si O O O Si Si Si O O Si O O O O O O O O O O Si Si O O Si O O O Hf Hf O O O O Hf Hf O O Hf O O O Hf Hf O Hf O O O O O O Hf Hf Hf O Hf Hf O O O O O O O O O Hf Hf Hf O O O O Hf Hf O O O Hf O O Hf O Hf Hf O Hf O O O O Hf O O O O Nd O Nd O O Nd O Nd O O", "tags": "0001110010001000011100110010001011000011000011100001111111001111101111101221112211222212211111211122221112111111111222212222221111212121221222221111111111", "positions_angstrom": [[5.39, 8.342, 5.897], [2.246, 3.444, 5.98], [2.34, 6.485, 7.964], [2.52, 8.842, 11.517], [9.16, 5.204, 10.756], [5.752, 9.578, 12.953], [1.194, 2.421, 5.263], [0.856, 8.887, 6.479], [7.862, 4.431, 10.156], [4.861, 2.137, 6.595], [2.404, 6.354, 6.335], [0.125, 1.775, 7.588], [9.583, 9.358, 10.464], [1.341, 10.381, 6.041], [5.27, 7.155, 8.212], [6.27, 3.005, 6.607], [5.158, 4.375, 8.455], [3.343, 3.743, 10.131], [1.664, 1.157, 11.182], [5.438, 6.636, 12.822], [3.773, 2.955, 5.688], [7.704, 4.504, 8.491], [6.996, 0.589, 14.83], [3.382, 4.442, 12.813], [3.962, 6.274, 5.967], [1.108, 8.76, 8.076], [2.516, 8.003, 10.138], [6.443, 4.4, 7.46], [5.823, 9.786, 6.51], [7.312, 9.922, 5.921], [7.36, 0.297, 10.24], [1.628, 7.661, 5.74], [7.009, 6.257, 12.331], [6.921, 1.711, 10.868], [0.986, 2.712, 8.568], [5.941, 8.342, 9.068], [6.418, 5.698, 6.468], [5.719, 9.681, 8.139], [1.018, 8.718, 12.137], [3.648, 8.219, 12.486], [4.353, 1.982, 8.146], [0.433, 1.247, 6.084], [5.031, 0.62, 6.037], [8.786, 10.09, 6.474], [10.184, 9.636, 11.948], [5.182, 8.498, 10.483], [2.724, 10.446, 11.246], [1.553, 7.498, 8.978], [9.752, 8.802, 6.211], [9.444, 0.815, 5.622], [1.853, 4.984, 5.645], [2.592, 3.941, 11.538], [0.15, 5.176, 10.195], [5.513, 8.216, 12.085], [0.242, 0.726, 11.823], [2.157, 2.43, 12.079], [5.962, 0.55, 13.537], [5.506, 2.334, 10.377], [0.121, 3.906, 9.215], [8.699, 10.322, 8.089], [7.55, 8.285, 9.214], [6.748, 5.157, 11.099], [7.168, 7.784, 11.822], [0.336, 6.629, 9.555], [1.56, 1.714, 9.688], [2.088, 3.343, 7.579], [1.283, 4.892, 11.33], [8.318, 9.69, 9.521], [4.579, 3.106, 9.293], [8.01, 2.85, 10.514], [6.847, 1.474, 12.481], [5.295, 6.881, 6.61], [4.675, 7.529, 15.471], [8.271, 0.678, 22.32], [7.943, 9.428, 20.506], [3.083, 5.982, 18.374], [6.428, 0.651, 16.74], [1.936, 7.724, 18.727], [10.712, 0.682, 22.269], [5.414, 9.434, 20.31], [2.308, 2.536, 16.776], [0.696, 4.134, 16.915], [1.58, 4.177, 20.795], [3.02, 4.176, 22.322], [5.461, 7.682, 22.268], [9.417, 5.928, 21.895], [7.14, 4.144, 18.678], [8.271, 4.177, 22.324], [2.694, 2.427, 20.508], [8.552, 2.64, 18.301], [9.89, 5.188, 14.125], [9.592, 5.486, 16.181], [5.826, 4.042, 16.728], [8.076, 5.856, 13.46], [3.021, 0.676, 22.321], [5.014, 2.061, 17.294], [0.849, 6.657, 14.228], [2.407, 0.697, 18.666], [7.943, 2.429, 20.508], [4.165, 5.927, 21.896], [4.166, 9.426, 21.895], [6.83, 4.179, 20.797], [9.605, 7.485, 17.976], [8.392, 5.882, 17.999], [8.628, 9.209, 18.3], [2.693, 9.428, 20.507], [1.942, 4.141, 18.735], [4.401, 7.484, 18.218], [4.989, 9.832, 17.314], [10.192, 2.224, 17.167], [7.429, 9.255, 16.712], [4.401, 4.428, 18.13], [6.782, 5.907, 16.73], [1.984, 5.873, 16.762], [3.431, 2.6, 18.398], [1.58, 0.678, 20.796], [9.417, 2.428, 21.897], [10.712, 4.183, 22.266], [10.666, 2.435, 20.311], [7.205, 7.639, 18.721], [8.272, 7.677, 22.321], [1.581, 7.678, 20.793], [9.416, 9.427, 21.896], [3.021, 7.676, 22.32], [10.665, 9.437, 20.31], [10.664, 5.936, 20.31], [5.874, 7.843, 16.871], [7.448, 2.602, 16.609], [7.593, 0.696, 18.563], [3.277, 9.28, 18.266], [2.693, 5.926, 20.507], [1.092, 0.728, 16.73], [6.83, 7.678, 20.796], [0.995, 1.015, 14.857], [6.83, 0.677, 20.795], [2.214, 9.45, 16.638], [7.943, 5.927, 20.509], [10.712, 7.683, 22.266], [9.5, 3.439, 13.382], [4.166, 2.427, 21.897], [5.416, 2.433, 20.313], [5.461, 4.182, 22.268], [5.462, 0.679, 22.268], [5.414, 5.936, 20.312], [0.599, 7.736, 16.223], [0.989, 4.025, 15.002], [9.288, 1.371, 14.02], [9.646, 4.346, 18.409], [4.613, 1.217, 14.057], [2.966, 2.682, 14.421], [4.538, 4.294, 15.334], [3.371, 6.362, 14.091], [10.069, 9.971, 17.15], [9.249, 9.724, 13.21]]}, "notes_on_the_results": {"known_limit": "Where our DFT code holds a lanthanide's 4f shell in the core, it uses pslibrary's PAW files with an added f projector. That projector was set by agreement with VASP, so a repeat in VASP isn't wholly independent. "}, "run_times": ["melt and quench of 2 cells with the learned potential PET-MAD, 64 runs (154 atoms): 2,499 to 5,071 s each on 4 vCPUs (AMD EPYC, Intel Xeon).", "r²SCAN relaxation in our DFT code, 127 runs (154 atoms): 107 to 627 s each on 16 vCPUs (AMD EPYC, Intel Xeon).", "HSE06 single point in our DFT code, 4 runs (154 atoms): 523 to 857 s each on 16 vCPUs (AMD EPYC, Intel Xeon)."]}